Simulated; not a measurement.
{"formula": "Lu", "space_group": "P6_3/mmc", "property": "relaxed structure and ground state", "method": {"name": "HSEsol", "program": "dft", "in_general": "The crystal is relaxed with density functional theory in a plane-wave PAW code, using HSEsol, a hybrid of PBEsol with a quarter of exact exchange at short range, with spin. DFT starts from a learned potential's guess (PET-MAD or PET-OMat) where that lies near the starting structure, and from the starting structure too where the guess goes far. A few collinear magnetic orders are tried wherever a moment survives, and the relaxation keeps the starting symmetry unless such an order lowers it. All this is at 0 K, for perfectly ordered crystals, without zero-point energy, spin–orbit coupling, a Hubbard U or long-range dispersion forces. Here r²SCAN relaxes each crystal first and searches its magnetic orders. HSEsol then relaxes it again on a coarser k-mesh, and its energy is corrected to the usual mesh by the change that r²SCAN shows between the two. In HSE06, where we tested it, that leaves an error of about 2 meV per atom in an insulator, and up to 20 in a metal. Where both functionals give a crystal no moments and a gap of over 0.15 eV, and r²SCAN shows that the coarser mesh displaces its structure, that is corrected in the same way.", "caveats": ["In a magnetic alloy or element, HSEsol has several states of the d orbitals, and one of lower symmetry may lie below this one. In our tests in HSE06 one did in four of eight such metals, by 0.04 to 0.21 eV per atom. Opposed spins can themselves lower the symmetry and reach such a state, so the difference between the two orders may be off by as much.", "HSEsol keeps HSE06's screening length, which HSE06's authors chose partly by its agreement with 13 solids' measured band gaps."]}, "notes": ["In a magnetic alloy or element, HSEsol has several states of the d orbitals, and one of lower symmetry may lie below this one. In our tests in HSE06 one did in four of eight such metals, by 0.04 to 0.21 eV per atom. Opposed spins can themselves lower the symmetry and reach such a state, so the difference between the two orders may be off by as much.", "HSEsol began from r²SCAN's result, and ran on a coarser k-mesh. Its energy is corrected to the usual mesh by the change that r²SCAN shows between the two, which in a metal leaves it uncertain by 5 to 20 meV per atom."], "structure": {"cell": {"a": 3.486, "c": 5.594}, "sites": [["Lu", "2c", "1/3", "2/3", 0.25]], "relaxed_in": "HSEsol", "starting_structure": "a measured one from the Crystallography Open Database", "before_relaxation": {"space_group": "P6_3/mmc", "cell": {"a": 3.51, "c": 5.567}, "sites": [["Lu", "2c", "1/3", "2/3", 0.25]]}}, "values": {"volume_Å3_per_atom": 29.44, "density_g_per_cm3": 9.87, "formation_energy_eV_per_atom": 0.0, "band_gap_eV": 0.0, "magnetic_order": "ferromagnetic", "net_spin_moment_μB_per_formula_unit": 0.62, "largest_atomic_spin_moment_μB": 0.34}, "measured": ["Measured at an unlisted temperature: a = 3.510 Å and c = 5.567 Å (Harris and Raynor, Journal of the Less-Common Metals 17, 336, 1969; COD 1538083). The relaxed volume is 0.9% smaller."], "notes_on_the_results": {"notes": ["Relaxed Lu: space group P6_3/mmc, 2 atoms in the primitive cell, 29.44 Å³ per atom, 9.87 g/cm³", "Neighbours: Lu has 12 Lu (6 at 3.45 and 6 at 3.49 Å) [anticuboctahedron].", "Formation energy: 0.000 eV per atom, from hcp Lu (space group P6_3/mmc, ferromagnetic in the lowest state that our search found in HSEsol, unlike the real metal).", "Magnetism: ferromagnetic, with a net moment of 0.62 μB per formula unit (μ₀M = 0.246 T). The moments within atomic spheres, whose radii are about 0.4 of each atom's shortest bond and so grow with it, are Lu 0.34 μB. r²SCAN searched the magnetic orders from eight collinear starts, and its best with opposed spins was then relaxed in HSEsol too. In HSEsol that lies 17.6 meV per Lu above parallel spins, give or take 20 on these k-meshes, which is too little to rank them. In r²SCAN itself, the best order with opposed spins lies 11.7 meV per Lu above parallel spins.", "r²SCAN had relaxed the crystal to 29.29 Å³ per atom.", "Band gap (HSEsol): none, so it is a metal."]}, "run_times": {"this_calculation": ["r²SCAN single point, 11 runs: from 5 s (2 atoms, 196 k-points, spin-polarised) to 5.0 min (4 atoms, 576 k-points, spin-polarised, light settings) on 4 vCPUs, summing to 16 min.", "r²SCAN single point, 2 runs (spin-polarised): 30 s (4 atoms, 2,166 k-points) and 34 s (8 atoms, 288 k-points, light settings) on 16 vCPUs (AMD EPYC).", "r²SCAN relaxation (2 atoms, 2,025 k-points, spin-polarised, 4 steps): 51 s on 4 vCPUs (AMD EPYC).", "r²SCAN relaxation, 4 runs (spin-polarised): from 18 s (4 atoms, 484 k-points, 4 steps) to 2.2 min (4 atoms, 2,166 k-points, 5 steps) on 16 vCPUs (AMD EPYC), summing to 4.1 min.", "HSEsol single point, 2 runs (spin-polarised): 2.6 min (2 atoms, 968 k-points) and 4.2 min (4 atoms, 484 k-points) on 16 vCPUs (AMD EPYC).", "HSEsol relaxation, 2 runs (spin-polarised): 5.9 min (2 atoms, 968 k-points, 3 steps) and 8.3 min (4 atoms, 484 k-points, 4 steps) on 16 vCPUs.", "Together these used 8.1 vCPU-hours."]}}